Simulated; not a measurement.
{"formula": "BaMgCuGe2", "space_group": "I-4m2", "property": "electric field gradients and quadrupole couplings", "method": {"name": "r²SCAN", "program": "dft", "known_error": "In our tests on 74 crystals, 83 quadrupole couplings of various elements lay typically 10% from the measured ones, and within 25% four times in five, though small ones can be far off."}, "caution": "Some of these results are doubtful; see the notes after them.", "structure": {"cell": {"a": 4.493, "c": 10.978}, "sites": [["Ba", "2a", 0, 0, 0], ["Mg", "2c", 0, 0.5, 0.25], ["Cu", "2d", 0, 0.5, 0.75], ["Ge", "4e", 0, 0, 0.3816]], "relaxed_in": "r²SCAN", "starting_structure": "a calculated one from the Alexandria database"}, "values": {"sites": null}, "ground_state": {"method": "r²SCAN", "program": "dft", "energy_above_hull_meV_per_atom": 55, "magnetic_order": "none"}, "notes_on_the_results": {"notes": ["The gradients are for atoms at rest. Vzz is the tensor's principal value of largest size, in 10²¹ V/m², and η its asymmetry. C_Q is the size of eQVzz/h, for ⁶³Cu, which has spin 3/2 and Q = −220 mb (Stone, IAEA, INDC(NDS)-0833, 2021). None is given as a value, since a gradient at Cu didn't settle.", "The gradient at Cu didn't settle, since its Vzz of about −0.31 changes by 0.08 on a coarser mesh of k-points.", "Vzz at other sites: Ba +5.13, Mg −0.60, Ge −8.82 (with η = 0.85, so of unsure sign).", "At another element's site that isn't called unsure, a coarser mesh of k-points may change the gradient by up to a quarter, or by 0.04 × 10²¹ V/m² where it is small."]}, "run_times": {"this_property": ["r²SCAN single point with electric field gradients, 2 runs (5 atoms): 26 s (1,600 k-points) and 55 s (3,888 k-points) on 4 vCPUs (AMD EPYC)."]}}